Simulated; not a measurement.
{"formula": "Cs3LaBr6", "space_group": "C2/c", "property": "surface energy and band edges", "of": {"face": "(0 0 1)", "terminations": ["CsBr, with Br at 0.67 Å beneath it as cut", "Br, with Cs at 1.19 Å beneath it as cut"]}, "method": {"name": "r²SCAN+rVV10 on a slab", "program": "dft"}, "notes": ["The cut isn't flat, but goes round some atoms.", "The cut breaks 12.3 Cs–Br (3.51 to 4.05 Å) and 0.8 La–Br (2.95 Å) bonds per nm², for the two new faces together.", "The slab's two sides differ, so its energy and stress are their means, and any pair of numbers is in the order of the terminations.", "The slab is bare and stoichiometric. A learned potential (PET-OMat) chose its cut.", "The remaining notes are on the crystal's structure and ground state.", "The gap of a halide in r²SCAN+rVV10 is typically 25 to 35% too narrow, by our tests."], "caution": "Some of these results are doubtful; see the notes after them.", "values": {"mean_surface_energy_J_per_m2": null, "ionisation_energy_eV": null, "electron_affinity_eV": null}, "structure": {"cell": {"a": 28.416, "b": 8.59, "c": 13.624, "beta": 98.93}, "sites": [["Cs", "8f", 0.049, 0.2054, 0.9221], ["Cs", "8f", 0.1565, 0.1835, 0.6449], ["Cs", "8f", 0.159, 0.3238, 0.2961], ["La", "4c", 0.25, 0.25, 0], ["La", "4e", 0, 0.2985, 0.25], ["Br", "8f", 0.058, 0.2597, 0.4433], ["Br", "8f", 0.0606, 0.0561, 0.1798], ["Br", "8f", 0.0599, 0.444, 0.6991], ["Br", "8f", 0.1725, 0.038, 0.9171], ["Br", "8f", 0.17, 0.4511, 0.0308], ["Br", "8f", 0.2495, 0.1085, 0.197]], "relaxed_in": "r²SCAN+rVV10", "starting_structure": "a calculated one from the Materials Project", "slab": {"atoms": 80, "thickness_A": 26.9, "surface_cell": {"a": 8.59, "b": 14.84, "gamma": 73.2}}}, "ground_state": {"method": "r²SCAN+rVV10", "program": "dft", "energy_above_hull_meV_per_atom": 16, "magnetic_order": "none"}, "notes_on_the_results": {"notes": ["Those differ slightly, which adds to the error of any difference between the runs, and can by itself fail a check.", "As cut, the slab has an electric field inside, from a polar cut or from charge that passes between its sides, and it wasn't relaxed. Another termination of this face needn't have one. Such a field tilts a slab's levels, and makes its energy depend on its thickness. So its figures are unreliable, and none is given as a value.", "The remaining notes are on the crystal's structure and ground state.", "Another structure of this formula, one built by analogy with a form of Cs₃LaI₆, in space group P4_2/m, lies 5 meV per atom below the crystal."], "on_the_method": {"known_error": "None applies, since it gives no value."}}, "run_times": {"this_property": ["The learned potential PET-OMat, first guess at the structure, which DFT may not use (40 atoms): 13 s on 4 vCPUs (Intel Xeon).", "The learned potential PET-OMat, screening and relaxations of candidate slabs, 3 runs (at most 128 atoms): from 1.9 min (1 face) to 9.0 min (16 faces) on 16 vCPUs (Intel Xeon), summing to 13 min.", "r²SCAN+rVV10 relaxation in a fixed cell, 7 runs (cell with vacuum): from 47 s (40 atoms, 4 k-points, 5 steps) to 4.5 min (160 atoms, 2 k-points, 9 steps) on 16 vCPUs (AMD EPYC), summing to 15 min.", "r²SCAN+rVV10 single point, 19 runs: from 12 s (40 atoms, 12 k-points) to 8.9 min (80 atoms, 28 k-points, cell with vacuum) on 16 vCPUs, summing to 36 min.", "r²SCAN+rVV10 single point with band energies, 5 runs: from 12 s (40 atoms, 6 k-points, bands at 1 k-point) to 6.5 min (160 atoms, 4 k-points, bands at 14 k-points, cell with vacuum) on 16 vCPUs (AMD EPYC), summing to 13 min.", "HSE06 single point (40 atoms, 4 k-points): 21 s on 32 vCPUs (AMD EPYC).", "HSE06 single point (40 atoms, 2 k-points, cell with vacuum): 45 s on 16 vCPUs (AMD EPYC).", "r²SCAN+rVV10 single point (80 atoms, 6 k-points, cell with vacuum): 13 min on 16 vCPUs (AMD EPYC).", "r²SCAN+rVV10 single point (80 atoms, 28 k-points, cell with vacuum): 12 min on 32 vCPUs (AMD EPYC).", "Together these used 31 vCPU-hours.", "These runs were for 7 cuts of its faces together."]}}